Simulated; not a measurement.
{"step": "CH3C* → CH2C* + H*", "face": "tetragonal MoSi₂(112)", "about": "Part of a network of reactions for the thermal atomic layer deposition of MoSi2 on itself. The slab was cut from the crystal at rev-vdW-DF2's lattice (a = 3.215, c = 7.867 Å), and is 8.3 Å thick, with its lowest 57% of atoms held and Si outermost. In rev-vdW-DF2 it had the lowest surface energy of 19 endings of 9 low-index faces that aren't polar, each in its smallest cell, at chemical potentials midway between those of the film's equilibria with its two neighbouring solids. In rev-vdW-DF2's tests of this slab with Cl, CO and an adatom, a finer k-mesh than the energies' moved an energy of adsorption by up to 0.02 eV (1.8%), a wider cell (where the site was the same) by 0.03 eV (2.3%), and more held layers by 0.09 eV (7.4%), where the percentages are of those energies' mean size. Its outer atoms shift off their symmetric places, in patterns that lie within 0.02 eV a cell of one another. The film is taken to be this form of the crystal, though it may grow in another, or be amorphous.", "method": "Plane-wave PAW DFT in our DFT code. rev-vdW-DF2 made the structures and vibrations, from starts that learned potentials proposed, and r²SCAN+rVV10, optB88-vdW and RPBE are single points on those structures. optB88-vdW is close kin to rev-vdW-DF2, so their agreement shows little, and RPBE has no dispersion, so it binds large fragments too weakly. A star marks what is adsorbed. Each fragment is alone in its cell on a clean face, where a film that grows is crowded and rough. Energies are electronic, with no zero-point energy unless they say so. The slab is Mo24Si60, with its lowest 48 atoms held, in a cell of 1.24 nm² by 25 Å, with a dipole correction. Its k-mesh is 2×2 shifted for structures and 3×3 for energies, which are extrapolated from a Gaussian smearing of 0.2 eV. Each energy had a search for lower electronic states. rev-vdW-DF2's also tested for a magnet, and the other methods have spin only where it found one. Wavenumbers are with the slab held still, so by the reduced mass the stretch of a bond to one of its atoms is too low, by up to about half where that atom is much the lighter. Reactants and products are each at their lowest found, and apart, from runs that aren't among those timed here. Atoms count as bonded within 1.22 times the sum of their covalent radii plus 0.1 Å, and hollows of different stacking aren't told apart.", "search": "The learned potential PET-MAD began 18 scans and 40 guesses with the bonds half made, and refined the lowest, which it also tried at 24 other places. Another learned potential climbed from 32 copies of the lowest tops. DFT tried 2 of the lowest paths, and a lower one may exist. Moves between sites and conformers are taken to be faster than the step. One calculator jumped between all these structures, which is the likely cause of any warning on its trajectory's energy.", "known_errors": ["Against 15 barriers of small molecules on Ru, Rh, Ir and NiAl, derived from measurements (three are those of functionals that match molecular beams, one of them RPBE), the mean absolute error was 0.41 eV (46% of the mean size) in rev-vdW-DF2, 0.50 (55%) in r²SCAN+rVV10, 0.35 (39%) in optB88-vdW and 0.16 (18%) in RPBE. On average rev-vdW-DF2 put the 7 from the gas 0.56 eV (77%) too low, the 5 splittings on the surface 0.29 eV (31%) too low and the 3 recombinations 0.28 eV (22%) too high. In rev-vdW-DF2, 29 differences between them of over 0.2 eV (0.87 on average) were 58% off, and 86% had the right sign. So rev-vdW-DF2 missed our pass mark (0.2 eV and 25%, with differences under 50% off and 85% right in sign). RPBE met it. Trends between faces are barely tested. No measured case had a halogen, a precursor or a large ligand, or was on Mo or a silicide.", "A random 162 steps were searched again on PET-MAD alone, about three times as hard and from another seed. In rev-vdW-DF2 its top was over 0.1 eV lower (about 14% of a typical barrier) in 24, and that much higher in 11. Only 10 of the lower ones were converged saddles that lead to the products, and those were at most 0.5 eV lower.", "As a test of the program alone, VASP made r²SCAN+rVV10 single points on the same structures for 1099 steps of smaller fragments without spin. Its barriers differed from our DFT code's by a mean 0.004 eV (0.6% of their mean size), and by at most 0.03."], "outcome": "The top is a saddle that was converged on DFT's forces, with a negative curvature along its mode. DFT relaxations from its two sides gave the structures before and after it. Those could stop at 0.05 eV/Å, so either may be a shelf and no true minimum.", "top_above_the_reactants_eV": {"rev-vdW-DF2": 1.3, "r²SCAN+rVV10": 1.39, "optB88-vdW": 1.31, "RPBE": 1.36, "range": "0.09 eV, 7% of their mean size (0.09 eV without RPBE)"}, "reaction_energy_eV": {"rev-vdW-DF2": 0.13, "r²SCAN+rVV10": 0.08, "optB88-vdW": 0.14, "RPBE": 0.24, "range": "0.16 eV, 108% of their mean size (0.06 eV without RPBE)", "signs": "agree"}, "rates": {"about": "By transition-state theory, at kT/h over the highest in free energy of the top and the two sides, with no tunnelling, diffusion or count of equivalent paths. Where two fragments meet, a constant is per site, and is to be multiplied by both coverages. The adsorbate's atoms vibrate harmonically on a rigid slab, with imaginary modes and those under 50 cm⁻¹ raised to that, which understates the entropy of what is loosely bound.", "°C": [200, 300, 400], "forward": {"rev-vdW-DF2_zero_point_change_to_the_top_eV": -0.18, "rev-vdW-DF2_prefactor_over_the_top_at_300_°C_per_s": "5.2e+12", "log10_rate_constant_per_s": {"rev-vdW-DF2": [0.8, 2.9, 4.4], "r²SCAN+rVV10": [-0.2, 2.1, 3.7], "optB88-vdW": [0.6, 2.8, 4.3], "RPBE": [0.1, 2.3, 3.9], "range": [1.0, 0.8, 0.7], "range_without_RPBE": [1.0, 0.8, 0.7]}}, "backward": {"rev-vdW-DF2_zero_point_change_to_the_top_eV": -0.08, "rev-vdW-DF2_prefactor_over_the_top_at_300_°C_per_s": "1.4e+13", "log10_rate_constant_per_s": {"rev-vdW-DF2": [1.5, 3.6, 5.1], "r²SCAN+rVV10": [0.0, 2.4, 4.0], "optB88-vdW": [1.5, 3.6, 5.0], "RPBE": [2.0, 4.0, 5.4], "range": [2.0, 1.6, 1.4], "range_without_RPBE": [1.5, 1.2, 1.1]}}}, "in_rev-vdW-DF2": {"apart": {"CH3C*": "C to 1 Mo and 2 Si", "CH2C*": "C to 1 Mo and 2 Si; C to 1 Mo", "H*": "H to 1 Si"}, "along_the_path": {"before": {"eV_against_the_top_on_the_structures_mesh": -1.28, "parting_C2–H4_Å": 1.1, "bonded": "C to 1 Mo and 2 Si"}, "top": {"eV_against_the_top_on_the_structures_mesh": 0.0, "parting_C2–H4_Å": 1.61, "bonded": "C to 1 Mo and 2 Si; H to 1 Si"}, "after": {"eV_against_the_top_on_the_structures_mesh": -1.26, "parting_C2–H4_Å": 2.6, "bonded": "C to 1 Mo and 2 Si; C to 1 Mo; H to 1 Si"}}, "at_the_top": {"bonds_to_the_slab_Å": {"C1–Si(s)": [1.87, 1.93], "C1–Mo(s)": [2.31], "H4–Si(s)": [1.67]}, "own_bonds_Å": {"C1–C2": 1.42, "C2–H3": 1.1, "C2–H5": 1.1}, "bader_charge_e": -1.78, "bader_charges_e": {"C1": -1.49, "C2": -0.02, "H3": 0.05, "H4": -0.35, "H5": 0.04}, "work_function_eV": {"clean": 4.58, "with_it": 4.32}, "d_band_centre_of_the_bonded_atoms_when_clean_eV": -0.28, "largest_move_of_a_slab_atom_Å": 0.55, "wavenumbers_cm-1": "1228i 161 264 357 402 429 580 911 967 1039 1202 1377 1433 2972 3054", "structure_Å": "C1 0.00 0.00 0.66; C2 -0.51 -0.55 1.87; H3 -1.36 -0.07 2.38; H4 -1.36 -1.87 1.55; H5 0.18 -1.08 2.54; Mo(s) 0.06 -1.33 -1.23; Si(s) -0.90 1.23 -0.43; Si(s) 1.84 0.11 0.11; Si(s) -1.71 -2.61 0.10"}}, "doubts": ["Some of these results are doubtful; see the notes after them."], "notes_on_the_results": {"doubts": ["CH2C* moves distant atoms of the slab by up to 0.45 Å, so its energy may include a change of the face itself."]}, "run_times": ["a search for a fragment's poses with the learned potential PET-MAD (89 atoms): 157 s on 16 vCPUs (AMD EPYC).", "a search for a step's saddles with the learned potential PET-MAD (89 atoms): 1,686 s on 16 vCPUs (AMD EPYC).", "rev-vdW-DF2 search for a saddle and its ends in our DFT code, with the learned potential PET-MAD choosing the steps (89 atoms): 808 s on 16 vCPUs (AMD EPYC).", "rev-vdW-DF2 relaxation of a slab in our DFT code (84 atoms): 23 s on 16 vCPUs (AMD EPYC).", "rev-vdW-DF2 single point on a slab in our DFT code, with a search for lower electronic states, 3 runs (84 to 89 atoms): 16 to 302 s each on 16 vCPUs (AMD EPYC).", "r²SCAN+rVV10 single point on a slab in our DFT code, with a search for lower electronic states, 2 runs (84 to 89 atoms): 92 to 171 s each on 16 vCPUs (AMD EPYC).", "optB88-vdW single point on a slab in our DFT code, with a search for lower electronic states, 2 runs (84 to 89 atoms): 29 to 58 s each on 16 vCPUs (AMD EPYC).", "RPBE single point on a slab in our DFT code, with a search for lower electronic states, 2 runs (84 to 89 atoms): 41 to 44 s each on 16 vCPUs (AMD EPYC).", "searches for saddles and their ends with a learned potential, and not DFT (89 atoms): 21 s on one shared H100.", "rev-vdW-DF2 force constants of an adsorbate by finite differences in our DFT code (89 atoms): 547 s on 16 vCPUs (AMD EPYC)."]}